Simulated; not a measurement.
{"material": "amorphous Sr₀.₇Al₀.₃O₁.₁₅ on 4H-SiC", "family": "amorphous insulators on GaN and silicon carbide", "design": {"channel": "4H-SiC", "host": "Sr", "guest": "Al", "share": 0.3, "nitrogen": 0}, "what": "one periodic stack of amorphous Sr₀.₇Al₀.₃O₁.₁₅ and 4H-SiC(0001), with two interfaces", "formula": "Al14Sr33C120H24O66Si120", "method": "Quenched from the melt with the learned potential PET-MAD, and partly relaxed in r²SCAN with the channel's inner planes held. The barriers use this stack's line-up, HSE06 edges for the channel, and dielectric-dependent PBE0 edges for the vibrating glass. The channel is two mirrored halves, whose backs are capped with hydrogen and face each other across a gap.", "check_against_measurements": {"summary": "Barriers for holes were compared with 18 photoemission values from three groups, mostly of simple oxides on GaN. A change of insulator within one group's values was 0.63 eV off, against 1.03 eV for predicting no change, but among the metal oxides alone it was hardly better than predicting no change. Barriers for electrons failed the same check (1.6 eV off, no better than no change), and oxynitrides, the interface's own dipole and the other properties are unchecked.", "properties": {"barrier for holes": {"bar": "missed, with an error in a change of 0.63 eV, where 0.5 was allowed and predicting no change gives 1.03", "least_change_taken_as_resolved": "0.65 eV"}}, "failed": {"barrier for electrons": "an error in a change of 1.63 eV, against a bar of 0.50 and 1.60 for predicting no change"}}, "known_limit": "Against 12 measured cases on GaN and SiC, ten of this method's conduction edges were within about 0.8 eV, as often high as low. MgO's was about 3 eV too low, and that of an oxide of Al and Ti 1.5 eV too high. So a change in the barrier for electrons between insulators was no better than predicting none.", "caveats": ["By our own rule, a cell is partly crystallised if its cations' strongest Bragg peak is over half a perfect crystal's. Glassy ones have 0.15 to 0.4 of it, and some lie between.", "The hybrid's gaps of these glasses can miss those of real films by about 2 eV either way. Silica's is 9.9 eV against a measured 8.9 (Afanas'ev and Stesmans, 2000), and MgO's barriers on GaN are 2.3 eV for holes and 0.1 for electrons, against a measured 1.2 and 2.8 (Supardan and colleagues, 2019)."], "quench_ps": 13.8, "partly_crystallised": false, "strongest_bragg_peak_of_the_cations": 0.318, "barriers_ev": {"electrons": 1.036, "holes": 1.111}, "r2scan_gap_at_one_k_point_ev": 1.993, "largest_force_left_ev_angstrom": 0.123, "structure_from_learned_potential": {"lattice_angstrom": [[9.228, 5.328, 0.0], [-9.228, 5.328, 0.0], [0.0, 0.0, 48.964]], "sites_fractional": [["Si", 0.0015, 0.5055, 0.5635], ["Si", 0.1685, 0.8369, 0.562], ["Si", 0.997, 0.0021, 0.5596], ["Si", 0.1672, 0.335, 0.5608], ["Si", 0.3337, 0.6674, 0.5621], ["Si", 0.3305, 0.1686, 0.5594], ["Si", 0.5059, 0.5004, 0.5609], ["Si", 0.6681, 0.8378, 0.5602], ["Si", 0.4991, 0.9987, 0.5587], ["Si", 0.6626, 0.3274, 0.5611], ["Si", 0.8345, 0.6696, 0.552], ["Si", 0.8347, 0.1692, 0.5587], ["C", 0.1664, 0.6684, 0.5485], ["C", 0.333, 0.0019, 0.5473], ["C", 0.1642, 0.1678, 0.5465], ["C", 0.3362, 0.5007, 0.5484], ["C", 0.4995, 0.8318, 0.547], ["C", 0.5001, 0.3326, 0.5471], ["C", 0.6673, 0.6707, 0.5467], ["C", 0.833, 0.0012, 0.5461], ["C", 0.6666, 0.1666, 0.5462], ["C", 0.832, 0.4991, 0.5483], ["C", 0.0021, 0.8369, 0.547], ["C", 0.002, 0.3393, 0.5482], ["Si", 0.1669, 0.6667, 0.5094], ["Si", 0.3333, 0.0001, 0.5086], ["Si", 0.1662, 0.1674, 0.5083], ["Si", 0.3334, 0.4998, 0.5092], ["Si", 0.4995, 0.8328, 0.5085], ["Si", 0.4995, 0.3327, 0.5086], ["Si", 0.6658, 0.6675, 0.5076], ["Si", 0.8331, 0.0004, 0.508], ["Si", 0.6662, 0.1665, 0.5081], ["Si", 0.8334, 0.4989, 0.5082], ["Si", 0.0013, 0.8347, 0.5077], ["Si", 0.0011, 0.3352, 0.509], ["C", 0.1667, 0.5, 0.4955], ["C", 0.3333, 0.8333, 0.4955], ["C", 0.1667, 1.0, 0.4955], ["C", 0.3333, 0.3333, 0.4955], ["C", 0.5, 0.6667, 0.4955], ["C", 0.5, 0.1667, 0.4955], ["C", 0.6667, 0.5, 0.4955], ["C", 0.8333, 0.8333, 0.4955], ["C", 0.6667, 1.0, 0.4955], ["C", 0.8333, 0.3333, 0.4955], ["C", 0.0, 0.6667, 0.4955], ["C", 0.0, 0.1667, 0.4955], ["Si", 0.1667, 0.5, 0.4568], ["Si", 0.3333, 0.8333, 0.4568], ["Si", 0.1667, 1.0, 0.4568], ["Si", 0.3333, 0.3333, 0.4568], ["Si", 0.5, 0.6667, 0.4568], ["Si", 0.5, 0.1667, 0.4568], ["Si", 0.6667, 0.5, 0.4568], ["Si", 0.8333, 0.8333, 0.4568], ["Si", 0.6667, 1.0, 0.4568], ["Si", 0.8333, 0.3333, 0.4568], ["Si", 0.0, 0.6667, 0.4568], ["Si", 0.0, 0.1667, 0.4568], ["C", 0.1667, 0.6667, 0.444], ["C", 0.3333, 0.0, 0.444], ["C", 0.1667, 0.1667, 0.444], ["C", 0.3333, 0.5, 0.444], ["C", 0.5, 0.8333, 0.444], ["C", 0.5, 0.3333, 0.444], ["C", 0.6667, 0.6667, 0.444], ["C", 0.8333, 0.0, 0.444], ["C", 0.6667, 0.1667, 0.444], ["C", 0.8333, 0.5, 0.444], ["C", 0.0, 0.8333, 0.444], ["C", 0.0, 0.3333, 0.444], ["Si", 0.1667, 0.6667, 0.4054], ["Si", 0.3333, 0.0, 0.4054], ["Si", 0.1667, 0.1667, 0.4054], ["Si", 0.3333, 0.5, 0.4054], ["Si", 0.5, 0.8333, 0.4054], ["Si", 0.5, 0.3333, 0.4054], ["Si", 0.6667, 0.6667, 0.4054], ["Si", 0.8333, 0.0, 0.4054], ["Si", 0.6667, 0.1667, 0.4054], ["Si", 0.8333, 0.5, 0.4054], ["Si", 0.0, 0.8333, 0.4054], ["Si", 0.0, 0.3333, 0.4054], ["C", 1.0, 0.5, 0.3927], ["C", 0.1667, 0.8333, 0.3927], ["C", 0.0, 0.0, 0.3927], ["C", 0.1667, 0.3333, 0.3927], ["C", 0.3333, 0.6667, 0.3927], ["C", 0.3333, 0.1667, 0.3927], ["C", 0.5, 0.5, 0.3927], ["C", 0.6667, 0.8333, 0.3927], ["C", 0.5, 1.0, 0.3927], ["C", 0.6667, 0.3333, 0.3927], ["C", 0.8333, 0.6667, 0.3927], ["C", 0.8333, 0.1667, 0.3927], ["Si", 1.0, 0.5, 0.354], ["Si", 0.1667, 0.8333, 0.354], ["Si", 0.0, 0.0, 0.354], ["Si", 0.1667, 0.3333, 0.354], ["Si", 0.3333, 0.6667, 0.354], ["Si", 0.3333, 0.1667, 0.354], ["Si", 0.5, 0.5, 0.354], ["Si", 0.6667, 0.8333, 0.354], ["Si", 0.5, 1.0, 0.354], ["Si", 0.6667, 0.3333, 0.354], ["Si", 0.8333, 0.6667, 0.354], ["Si", 0.8333, 0.1667, 0.354], ["C", 0.1667, 0.6667, 0.3411], ["C", 0.3333, 0.0, 0.3411], ["C", 0.1667, 0.1667, 0.3411], ["C", 0.3333, 0.5, 0.3411], ["C", 0.5, 0.8333, 0.3411], ["C", 0.5, 0.3333, 0.3411], ["C", 0.6667, 0.6667, 0.3411], ["C", 0.8333, 0.0, 0.3411], ["C", 0.6667, 0.1667, 0.3411], ["C", 0.8333, 0.5, 0.3411], ["C", 0.0, 0.8333, 0.3411], ["C", 0.0, 0.3333, 0.3411], ["H", 0.1667, 0.6667, 0.3193], ["H", 0.3333, 0.0, 0.3193], ["H", 0.1667, 0.1667, 0.3193], ["H", 0.3333, 0.5, 0.3193], ["H", 0.5, 0.8333, 0.3193], ["H", 0.5, 0.3333, 0.3193], ["H", 0.6667, 0.6667, 0.3193], ["H", 0.8333, 0.0, 0.3193], ["H", 0.6667, 0.1667, 0.3193], ["H", 0.8333, 0.5, 0.3193], ["H", 0.0, 0.8333, 0.3193], ["H", 0.0, 0.3333, 0.3193], ["Si", 0.0044, 0.5061, 0.9991], ["Si", 0.1706, 0.8399, 0.0012], ["Si", 0.9997, 0.0028, 0.0002], ["Si", 0.1679, 0.3337, 0.999], ["Si", 0.3318, 0.6708, 0.0015], ["Si", 0.3346, 0.1678, 0.0004], ["Si", 0.5007, 0.5013, 0.0019], ["Si", 0.6599, 0.8285, 0.0002], ["Si", 0.504, 0.0028, 0.9984], ["Si", 0.6686, 0.3376, 0.0001], ["Si", 0.838, 0.6729, 0.0028], ["Si", 0.8357, 0.1742, 0.9976], ["C", 0.1671, 0.6703, 0.0134], ["C", 0.338, 0.004, 0.0129], ["C", 0.1671, 0.1683, 0.0131], ["C", 0.3337, 0.5026, 0.0122], ["C", 0.4991, 0.8348, 0.0132], ["C", 0.5008, 0.3351, 0.0129], ["C", 0.6669, 0.6674, 0.014], ["C", 0.8298, 0.0004, 0.011], ["C", 0.6688, 0.1709, 0.0119], ["C", 0.8368, 0.5029, 0.0129], ["C", 0.0035, 0.8393, 0.0135], ["C", 0.0033, 0.338, 0.0116], ["Si", 0.1666, 0.667, 0.0519], ["Si", 0.3345, 0.0009, 0.0514], ["Si", 0.1664, 0.1668, 0.0515], ["Si", 0.3331, 0.5002, 0.0515], ["Si", 0.4999, 0.834, 0.0516], ["Si", 0.5001, 0.3333, 0.0517], ["Si", 0.6664, 0.6669, 0.0522], ["Si", 0.8325, 0.0004, 0.0507], ["Si", 0.6671, 0.1674, 0.0509], ["Si", 0.8341, 0.4998, 0.0516], ["Si", 0.001, 0.8349, 0.052], ["Si", 0.0003, 0.3339, 0.0508], ["C", 0.1667, 0.5, 0.0642], ["C", 0.3333, 0.8333, 0.0642], ["C", 0.1667, 1.0, 0.0642], ["C", 0.3333, 0.3333, 0.0642], ["C", 0.5, 0.6667, 0.0642], ["C", 0.5, 0.1667, 0.0642], ["C", 0.6667, 0.5, 0.0642], ["C", 0.8333, 0.8333, 0.0642], ["C", 0.6667, 1.0, 0.0642], ["C", 0.8333, 0.3333, 0.0642], ["C", 0.0, 0.6667, 0.0642], ["C", 0.0, 0.1667, 0.0642], ["Si", 0.1667, 0.5, 0.1028], ["Si", 0.3333, 0.8333, 0.1028], ["Si", 0.1667, 1.0, 0.1028], ["Si", 0.3333, 0.3333, 0.1028], ["Si", 0.5, 0.6667, 0.1028], ["Si", 0.5, 0.1667, 0.1028], ["Si", 0.6667, 0.5, 0.1028], ["Si", 0.8333, 0.8333, 0.1028], ["Si", 0.6667, 1.0, 0.1028], ["Si", 0.8333, 0.3333, 0.1028], ["Si", 0.0, 0.6667, 0.1028], ["Si", 0.0, 0.1667, 0.1028], ["C", 0.1667, 0.6667, 0.1157], ["C", 0.3333, 0.0, 0.1157], ["C", 0.1667, 0.1667, 0.1157], ["C", 0.3333, 0.5, 0.1157], ["C", 0.5, 0.8333, 0.1157], ["C", 0.5, 0.3333, 0.1157], ["C", 0.6667, 0.6667, 0.1157], ["C", 0.8333, 0.0, 0.1157], ["C", 0.6667, 0.1667, 0.1157], ["C", 0.8333, 0.5, 0.1157], ["C", 0.0, 0.8333, 0.1157], ["C", 0.0, 0.3333, 0.1157], ["Si", 0.1667, 0.6667, 0.1543], ["Si", 0.3333, 0.0, 0.1543], ["Si", 0.1667, 0.1667, 0.1543], ["Si", 0.3333, 0.5, 0.1543], ["Si", 0.5, 0.8333, 0.1543], ["Si", 0.5, 0.3333, 0.1543], ["Si", 0.6667, 0.6667, 0.1543], ["Si", 0.8333, 0.0, 0.1543], ["Si", 0.6667, 0.1667, 0.1543], ["Si", 0.8333, 0.5, 0.1543], ["Si", 0.0, 0.8333, 0.1543], ["Si", 0.0, 0.3333, 0.1543], ["C", 1.0, 0.5, 0.167], ["C", 0.1667, 0.8333, 0.167], ["C", 0.0, 0.0, 0.167], ["C", 0.1667, 0.3333, 0.167], ["C", 0.3333, 0.6667, 0.167], ["C", 0.3333, 0.1667, 0.167], ["C", 0.5, 0.5, 0.167], ["C", 0.6667, 0.8333, 0.167], ["C", 0.5, 1.0, 0.167], ["C", 0.6667, 0.3333, 0.167], ["C", 0.8333, 0.6667, 0.167], ["C", 0.8333, 0.1667, 0.167], ["Si", 1.0, 0.5, 0.2057], ["Si", 0.1667, 0.8333, 0.2057], ["Si", 0.0, 0.0, 0.2057], ["Si", 0.1667, 0.3333, 0.2057], ["Si", 0.3333, 0.6667, 0.2057], ["Si", 0.3333, 0.1667, 0.2057], ["Si", 0.5, 0.5, 0.2057], ["Si", 0.6667, 0.8333, 0.2057], ["Si", 0.5, 1.0, 0.2057], ["Si", 0.6667, 0.3333, 0.2057], ["Si", 0.8333, 0.6667, 0.2057], ["Si", 0.8333, 0.1667, 0.2057], ["C", 0.1667, 0.6667, 0.2186], ["C", 0.3333, 0.0, 0.2186], ["C", 0.1667, 0.1667, 0.2186], ["C", 0.3333, 0.5, 0.2186], ["C", 0.5, 0.8333, 0.2186], ["C", 0.5, 0.3333, 0.2186], ["C", 0.6667, 0.6667, 0.2186], ["C", 0.8333, 0.0, 0.2186], ["C", 0.6667, 0.1667, 0.2186], ["C", 0.8333, 0.5, 0.2186], ["C", 0.0, 0.8333, 0.2186], ["C", 0.0, 0.3333, 0.2186], ["H", 0.1667, 0.6667, 0.2404], ["H", 0.3333, 0.0, 0.2404], ["H", 0.1667, 0.1667, 0.2404], ["H", 0.3333, 0.5, 0.2404], ["H", 0.5, 0.8333, 0.2404], ["H", 0.5, 0.3333, 0.2404], ["H", 0.6667, 0.6667, 0.2404], ["H", 0.8333, 0.0, 0.2404], ["H", 0.6667, 0.1667, 0.2404], ["H", 0.8333, 0.5, 0.2404], ["H", 0.0, 0.8333, 0.2404], ["H", 0.0, 0.3333, 0.2404], ["O", 0.0234, 0.5307, 0.9653], ["Sr", 0.5751, 0.2735, 0.6876], ["Sr", 0.199, 0.616, 0.7437], ["O", 0.1784, 0.3217, 0.9658], ["Sr", 0.5641, 0.5955, 0.8075], ["O", 0.0093, 0.9261, 0.7159], ["Al", 0.1698, 0.1637, 0.9524], ["O", 0.1847, 0.5033, 0.6544], ["O", 0.0005, 0.0084, 0.5929], ["O", 0.5136, 0.2816, 0.8245], ["O", 0.471, 0.435, 0.8672], ["O", 0.1531, 0.6748, 0.6975], ["O", 0.4417, 0.6086, 0.9176], ["Al", 0.0954, 0.4987, 0.6851], ["Sr", 0.048, 0.112, 0.8761], ["O", 0.3589, 0.2672, 0.7114], ["O", 0.6633, 0.3205, 0.594], ["O", 0.1677, 0.7502, 0.918], ["Al", 0.6846, 0.5291, 0.9549], ["O", 0.94, 0.2351, 0.769], ["O", 0.2375, 0.1142, 0.8488], ["Sr", 0.1248, 0.1858, 0.7383], ["O", 0.0843, 0.3331, 0.8597], ["Al", 0.65, 0.2182, 0.8787], ["O", 0.9919, 0.6925, 0.8437], ["O", 0.3327, 0.6649, 0.595], ["O", 0.6963, 0.0565, 0.6394], ["O", 0.7833, 0.3999, 0.8822], ["Sr", 0.3908, 0.5248, 0.6267], ["Sr", 0.6345, 0.9158, 0.8643], ["O", 0.6099, 0.1805, 0.7287], ["O", 0.2682, 0.2271, 0.7768], ["Sr", 0.5068, 0.3245, 0.7536], ["O", 0.9244, 0.5009, 0.7502], ["O", 0.714, 0.5464, 0.921], ["O", 0.8549, 0.7266, 0.6528], ["O", 0.1646, 0.8476, 0.5944], ["Sr", 0.3293, 0.744, 0.8102], ["O", 0.4577, 0.7361, 0.7234], ["Al", 0.5751, 0.7312, 0.7487], ["O", 0.0797, 0.5114, 0.7962], ["O", 0.5849, 0.4651, 0.6582], ["Al", 0.4168, 0.2587, 0.855], ["O", 0.7551, 0.8853, 0.7468], ["Sr", 0.4426, 0.379, 0.9133], ["O", 0.8418, 0.8974, 0.8989], ["O", 0.1279, 0.1423, 0.6424], ["O", 0.8422, 0.1903, 0.9649], ["O", 0.6703, 0.3645, 0.9666], ["Sr", 0.9761, 0.6806, 0.7911], ["Sr", 0.7644, 0.5517, 0.6158], ["Sr", 0.7421, 0.9908, 0.9346], ["Sr", 0.7574, 0.626, 0.8717], ["Sr", 0.8514, 0.2354, 0.7184], ["O", 0.6829, 0.1605, 0.8466], ["Sr", 0.2002, 0.8564, 0.8696], ["O", 0.4119, 0.0452, 0.6673], ["Sr", 0.7434, 0.9894, 0.7911], ["O", 0.6761, 0.8547, 0.5937], ["Sr", 0.927, 0.6517, 0.7073], ["O", 0.2139, 0.8331, 0.7752], ["O", 0.3239, 0.6674, 0.9665], ["O", 0.5099, 0.9963, 0.5922], ["Al", 0.6283, 0.2132, 0.816], ["Sr", 0.2894, 0.0578, 0.8023], ["O", 0.9899, 0.5097, 0.5969], ["O", 0.6638, 0.1165, 0.9059], ["Sr", 0.9526, 0.3135, 0.6314], ["Al", 0.6817, 0.6505, 0.6679], ["Sr", 0.4572, 0.955, 0.75], ["Al", 0.923, 0.3874, 0.7771], ["Sr", 0.3159, 0.5511, 0.8707], ["O", 0.5312, 0.0636, 0.795], ["O", 0.314, 0.172, 0.593], ["Al", 0.8268, 0.8843, 0.7139], ["O", 0.5652, 0.5666, 0.7572], ["O", 0.8329, 0.677, 0.9696], ["Al", 0.4703, 0.6494, 0.951], ["O", 0.564, 0.713, 0.6581], ["O", 0.01, 0.0114, 0.9662], ["Sr", 0.203, 0.0529, 0.6821], ["O", 0.513, 0.5133, 0.9669], ["O", 0.3491, 0.5456, 0.8234], ["O", 0.3764, 0.8029, 0.8589], ["O", 0.5103, 0.9971, 0.9658], ["Sr", 0.3946, 0.0336, 0.9293], ["O", 0.718, 0.6958, 0.703], ["O", 0.3274, 0.1677, 0.9668], ["Sr", 0.8392, 0.3647, 0.9294], ["Sr", 0.9425, 0.4362, 0.8443], ["Sr", 0.5491, 0.9084, 0.6793], ["Al", 0.1543, 0.1565, 0.6076], ["Sr", 0.8647, 0.9501, 0.643], ["O", 0.4702, 0.1865, 0.8836], ["Sr", 0.4741, 0.1462, 0.6233], ["O", 0.513, 0.7834, 0.7781], ["O", 0.812, 0.0098, 0.6929], ["O", 0.1886, 0.1328, 0.9186], ["Sr", 0.9687, 0.8249, 0.9305], ["Sr", 0.1634, 0.332, 0.8089], ["O", 0.1737, 0.8355, 0.9678], ["Al", 0.1743, 0.6892, 0.9506], ["O", 0.8258, 0.1573, 0.5918], ["O", 0.1359, 0.4073, 0.7121], ["O", 0.7223, 0.8262, 0.8296], ["O", 0.7849, 0.3563, 0.8011], ["Al", 0.6682, 0.0075, 0.6058], ["O", 0.9032, 0.4059, 0.6791], ["O", 0.1631, 0.3194, 0.5948], ["Sr", 0.3974, 0.5068, 0.6983], ["O", 0.5407, 0.5133, 0.5929], ["O", 0.6277, 0.7957, 0.9669], ["Sr", 0.1885, 0.7071, 0.6272]]}, "structure_after_r2scan": {"lattice_angstrom": [[9.228, 5.328, 0.0], [-9.228, 5.328, 0.0], [0.0, 0.0, 48.964]], "sites_fractional": [["Si", 0.0006, 0.5039, 0.563], ["Si", 0.1675, 0.8338, 0.5617], ["Si", 0.9949, 0.9989, 0.5593], ["Si", 0.1648, 0.3301, 0.561], ["Si", 0.3327, 0.6641, 0.562], ["Si", 0.3294, 0.1659, 0.559], ["Si", 0.5038, 0.4973, 0.5608], ["Si", 0.6665, 0.835, 0.56], ["Si", 0.4986, 0.9967, 0.559], ["Si", 0.6614, 0.3248, 0.5607], ["Si", 0.8335, 0.6676, 0.551], ["Si", 0.832, 0.1652, 0.5588], ["C", 0.1661, 0.6663, 0.5482], ["C", 0.3327, 0.9997, 0.5473], ["C", 0.1629, 0.1646, 0.5463], ["C", 0.334, 0.4972, 0.5485], ["C", 0.4981, 0.8297, 0.547], ["C", 0.4989, 0.3304, 0.5469], ["C", 0.666, 0.668, 0.5466], ["C", 0.8317, 0.9988, 0.546], ["C", 0.6654, 0.1642, 0.5461], ["C", 0.831, 0.4975, 0.5479], ["C", 0.0011, 0.8345, 0.5467], ["C", 0.0, 0.336, 0.5485], ["Si", 0.1671, 0.6664, 0.5094], ["Si", 0.3336, 0.9996, 0.5087], ["Si", 0.1659, 0.167, 0.5083], ["Si", 0.3329, 0.4989, 0.5094], ["Si", 0.4994, 0.8327, 0.5087], ["Si", 0.4992, 0.3321, 0.5086], ["Si", 0.6656, 0.6672, 0.5075], ["Si", 0.8329, 0.0001, 0.5081], ["Si", 0.6657, 0.1659, 0.5082], ["Si", 0.8331, 0.4986, 0.508], ["Si", 0.0012, 0.8344, 0.5076], ["Si", 0.001, 0.3346, 0.5092], ["C", 0.1667, 0.5, 0.4955], ["C", 0.3333, 0.8333, 0.4955], ["C", 0.1667, 1.0, 0.4955], ["C", 0.3333, 0.3333, 0.4955], ["C", 0.5, 0.6667, 0.4955], ["C", 0.5, 0.1667, 0.4955], ["C", 0.6667, 0.5, 0.4955], ["C", 0.8333, 0.8333, 0.4955], ["C", 0.6667, 1.0, 0.4955], ["C", 0.8333, 0.3333, 0.4955], ["C", 0.0, 0.6667, 0.4955], ["C", 0.0, 0.1667, 0.4955], ["Si", 0.1667, 0.5, 0.4568], ["Si", 0.3333, 0.8333, 0.4568], ["Si", 0.1667, 1.0, 0.4568], ["Si", 0.3333, 0.3333, 0.4568], ["Si", 0.5, 0.6667, 0.4568], ["Si", 0.5, 0.1667, 0.4568], ["Si", 0.6667, 0.5, 0.4568], ["Si", 0.8333, 0.8333, 0.4568], ["Si", 0.6667, 1.0, 0.4568], ["Si", 0.8333, 0.3333, 0.4568], ["Si", 0.0, 0.6667, 0.4568], ["Si", 0.0, 0.1667, 0.4568], ["C", 0.1667, 0.6667, 0.444], ["C", 0.3333, 0.0, 0.444], ["C", 0.1667, 0.1667, 0.444], ["C", 0.3333, 0.5, 0.444], ["C", 0.5, 0.8333, 0.444], ["C", 0.5, 0.3333, 0.444], ["C", 0.6667, 0.6667, 0.444], ["C", 0.8333, 0.0, 0.444], ["C", 0.6667, 0.1667, 0.444], ["C", 0.8333, 0.5, 0.444], ["C", 0.0, 0.8333, 0.444], ["C", 0.0, 0.3333, 0.444], ["Si", 0.1667, 0.6667, 0.4054], ["Si", 0.3333, 0.0, 0.4054], ["Si", 0.1667, 0.1667, 0.4054], ["Si", 0.3333, 0.5, 0.4054], ["Si", 0.5, 0.8333, 0.4054], ["Si", 0.5, 0.3333, 0.4054], ["Si", 0.6667, 0.6667, 0.4054], ["Si", 0.8333, 0.0, 0.4054], ["Si", 0.6667, 0.1667, 0.4054], ["Si", 0.8333, 0.5, 0.4054], ["Si", 0.0, 0.8333, 0.4054], ["Si", 0.0, 0.3333, 0.4054], ["C", 1.0, 0.5, 0.3927], ["C", 0.1667, 0.8333, 0.3927], ["C", 0.0, 0.0, 0.3927], ["C", 0.1667, 0.3333, 0.3927], ["C", 0.3333, 0.6667, 0.3927], ["C", 0.3333, 0.1667, 0.3927], ["C", 0.5, 0.5, 0.3927], ["C", 0.6667, 0.8333, 0.3927], ["C", 0.5, 1.0, 0.3927], ["C", 0.6667, 0.3333, 0.3927], ["C", 0.8333, 0.6667, 0.3927], ["C", 0.8333, 0.1667, 0.3927], ["Si", 1.0, 0.5, 0.354], ["Si", 0.1667, 0.8333, 0.354], ["Si", 0.0, 0.0, 0.354], ["Si", 0.1667, 0.3333, 0.354], ["Si", 0.3333, 0.6667, 0.354], ["Si", 0.3333, 0.1667, 0.354], ["Si", 0.5, 0.5, 0.354], ["Si", 0.6667, 0.8333, 0.354], ["Si", 0.5, 1.0, 0.354], ["Si", 0.6667, 0.3333, 0.354], ["Si", 0.8333, 0.6667, 0.354], ["Si", 0.8333, 0.1667, 0.354], ["C", 0.1667, 0.6667, 0.3411], ["C", 0.3333, 0.0, 0.3411], ["C", 0.1667, 0.1667, 0.3411], ["C", 0.3333, 0.5, 0.3411], ["C", 0.5, 0.8333, 0.3411], ["C", 0.5, 0.3333, 0.3411], ["C", 0.6667, 0.6667, 0.3411], ["C", 0.8333, 0.0, 0.3411], ["C", 0.6667, 0.1667, 0.3411], ["C", 0.8333, 0.5, 0.3411], ["C", 0.0, 0.8333, 0.3411], ["C", 0.0, 0.3333, 0.3411], ["H", 0.1667, 0.6667, 0.3193], ["H", 0.3333, 0.0, 0.3193], ["H", 0.1667, 0.1667, 0.3193], ["H", 0.3333, 0.5, 0.3193], ["H", 0.5, 0.8333, 0.3193], ["H", 0.5, 0.3333, 0.3193], ["H", 0.6667, 0.6667, 0.3193], ["H", 0.8333, 0.0, 0.3193], ["H", 0.6667, 0.1667, 0.3193], ["H", 0.8333, 0.5, 0.3193], ["H", 0.0, 0.8333, 0.3193], ["H", 0.0, 0.3333, 0.3193], ["Si", 0.0033, 0.5036, 0.9991], ["Si", 0.1704, 0.8375, 0.0009], ["Si", 0.9996, 0.0009, 0.9997], ["Si", 0.1674, 0.332, 0.9988], ["Si", 0.3323, 0.6687, 0.0013], ["Si", 0.3343, 0.1657, 0.0003], ["Si", 0.5005, 0.4995, 0.0015], ["Si", 0.6593, 0.8266, 0.9999], ["Si", 0.5037, 0.001, 0.9985], ["Si", 0.6678, 0.3356, 0.0001], ["Si", 0.8367, 0.6706, 0.0026], ["Si", 0.8348, 0.1719, 0.9973], ["C", 0.1672, 0.6683, 0.0132], ["C", 0.3371, 0.002, 0.0128], ["C", 0.1667, 0.1666, 0.013], ["C", 0.3336, 0.5009, 0.0121], ["C", 0.4988, 0.8331, 0.0131], ["C", 0.5, 0.3334, 0.0129], ["C", 0.6664, 0.6659, 0.0139], ["C", 0.8298, 0.9987, 0.0107], ["C", 0.6685, 0.1694, 0.0119], ["C", 0.8362, 0.5013, 0.0129], ["C", 0.003, 0.8373, 0.0132], ["C", 0.0026, 0.336, 0.0115], ["Si", 0.1667, 0.6667, 0.0516], ["Si", 0.3343, 0.0005, 0.0513], ["Si", 0.1663, 0.1664, 0.0513], ["Si", 0.3331, 0.4999, 0.0514], ["Si", 0.4998, 0.8336, 0.0514], ["Si", 0.4999, 0.333, 0.0515], ["Si", 0.6663, 0.6666, 0.052], ["Si", 0.8323, 0.9998, 0.0505], ["Si", 0.6671, 0.1672, 0.0507], ["Si", 0.8341, 0.4994, 0.0515], ["Si", 0.0009, 0.8346, 0.0517], ["Si", 0.0002, 0.3337, 0.0506], ["C", 0.1667, 0.5, 0.0642], ["C", 0.3333, 0.8333, 0.0642], ["C", 0.1667, 1.0, 0.0642], ["C", 0.3333, 0.3333, 0.0642], ["C", 0.5, 0.6667, 0.0642], ["C", 0.5, 0.1667, 0.0642], ["C", 0.6667, 0.5, 0.0642], ["C", 0.8333, 0.8333, 0.0642], ["C", 0.6667, 1.0, 0.0642], ["C", 0.8333, 0.3333, 0.0642], ["C", 0.0, 0.6667, 0.0642], ["C", 0.0, 0.1667, 0.0642], ["Si", 0.1667, 0.5, 0.1028], ["Si", 0.3333, 0.8333, 0.1028], ["Si", 0.1667, 1.0, 0.1028], ["Si", 0.3333, 0.3333, 0.1028], ["Si", 0.5, 0.6667, 0.1028], ["Si", 0.5, 0.1667, 0.1028], ["Si", 0.6667, 0.5, 0.1028], ["Si", 0.8333, 0.8333, 0.1028], ["Si", 0.6667, 1.0, 0.1028], ["Si", 0.8333, 0.3333, 0.1028], ["Si", 0.0, 0.6667, 0.1028], ["Si", 0.0, 0.1667, 0.1028], ["C", 0.1667, 0.6667, 0.1157], ["C", 0.3333, 0.0, 0.1157], ["C", 0.1667, 0.1667, 0.1157], ["C", 0.3333, 0.5, 0.1157], ["C", 0.5, 0.8333, 0.1157], ["C", 0.5, 0.3333, 0.1157], ["C", 0.6667, 0.6667, 0.1157], ["C", 0.8333, 0.0, 0.1157], ["C", 0.6667, 0.1667, 0.1157], ["C", 0.8333, 0.5, 0.1157], ["C", 0.0, 0.8333, 0.1157], ["C", 0.0, 0.3333, 0.1157], ["Si", 0.1667, 0.6667, 0.1543], ["Si", 0.3333, 0.0, 0.1543], ["Si", 0.1667, 0.1667, 0.1543], ["Si", 0.3333, 0.5, 0.1543], ["Si", 0.5, 0.8333, 0.1543], ["Si", 0.5, 0.3333, 0.1543], ["Si", 0.6667, 0.6667, 0.1543], ["Si", 0.8333, 0.0, 0.1543], ["Si", 0.6667, 0.1667, 0.1543], ["Si", 0.8333, 0.5, 0.1543], ["Si", 0.0, 0.8333, 0.1543], ["Si", 0.0, 0.3333, 0.1543], ["C", 1.0, 0.5, 0.167], ["C", 0.1667, 0.8333, 0.167], ["C", 0.0, 0.0, 0.167], ["C", 0.1667, 0.3333, 0.167], ["C", 0.3333, 0.6667, 0.167], ["C", 0.3333, 0.1667, 0.167], ["C", 0.5, 0.5, 0.167], ["C", 0.6667, 0.8333, 0.167], ["C", 0.5, 1.0, 0.167], ["C", 0.6667, 0.3333, 0.167], ["C", 0.8333, 0.6667, 0.167], ["C", 0.8333, 0.1667, 0.167], ["Si", 1.0, 0.5, 0.2057], ["Si", 0.1667, 0.8333, 0.2057], ["Si", 0.0, 0.0, 0.2057], ["Si", 0.1667, 0.3333, 0.2057], ["Si", 0.3333, 0.6667, 0.2057], ["Si", 0.3333, 0.1667, 0.2057], ["Si", 0.5, 0.5, 0.2057], ["Si", 0.6667, 0.8333, 0.2057], ["Si", 0.5, 1.0, 0.2057], ["Si", 0.6667, 0.3333, 0.2057], ["Si", 0.8333, 0.6667, 0.2057], ["Si", 0.8333, 0.1667, 0.2057], ["C", 0.1667, 0.6667, 0.2186], ["C", 0.3333, 0.0, 0.2186], ["C", 0.1667, 0.1667, 0.2186], ["C", 0.3333, 0.5, 0.2186], ["C", 0.5, 0.8333, 0.2186], ["C", 0.5, 0.3333, 0.2186], ["C", 0.6667, 0.6667, 0.2186], ["C", 0.8333, 0.0, 0.2186], ["C", 0.6667, 0.1667, 0.2186], ["C", 0.8333, 0.5, 0.2186], ["C", 0.0, 0.8333, 0.2186], ["C", 0.0, 0.3333, 0.2186], ["H", 0.1667, 0.6667, 0.2404], ["H", 0.3333, 0.0, 0.2404], ["H", 0.1667, 0.1667, 0.2404], ["H", 0.3333, 0.5, 0.2404], ["H", 0.5, 0.8333, 0.2404], ["H", 0.5, 0.3333, 0.2404], ["H", 0.6667, 0.6667, 0.2404], ["H", 0.8333, 0.0, 0.2404], ["H", 0.6667, 0.1667, 0.2404], ["H", 0.8333, 0.5, 0.2404], ["H", 0.0, 0.8333, 0.2404], ["H", 0.0, 0.3333, 0.2404], ["O", 0.0211, 0.5267, 0.9652], ["Sr", 0.5556, 0.2358, 0.6868], ["Sr", 0.1819, 0.5817, 0.7431], ["O", 0.1784, 0.3202, 0.9657], ["Sr", 0.5453, 0.5506, 0.8084], ["O", 0.9934, 0.8872, 0.7154], ["Al", 0.1721, 0.1635, 0.9524], ["O", 0.1651, 0.4892, 0.6518], ["O", 0.9967, 0.0019, 0.5926], ["O", 0.4984, 0.2521, 0.8234], ["O", 0.456, 0.4083, 0.8656], ["O", 0.1411, 0.6493, 0.6977], ["O", 0.4489, 0.6086, 0.9165], ["Al", 0.0871, 0.4756, 0.6841], ["Sr", 0.0485, 0.0972, 0.8766], ["O", 0.3433, 0.2248, 0.7111], ["O", 0.6638, 0.3177, 0.5935], ["O", 0.1674, 0.7417, 0.9181], ["Al", 0.6838, 0.5247, 0.9544], ["O", 0.9186, 0.1959, 0.7688], ["O", 0.228, 0.0852, 0.8487], ["Sr", 0.1071, 0.1441, 0.7368], ["O", 0.0698, 0.3068, 0.8575], ["Al", 0.6434, 0.193, 0.8788], ["O", 0.9882, 0.6741, 0.8416], ["O", 0.3313, 0.6587, 0.5948], ["O", 0.6953, 0.0381, 0.6404], ["O", 0.7781, 0.3722, 0.8829], ["Sr", 0.3723, 0.5023, 0.6262], ["Sr", 0.6147, 0.887, 0.8662], ["O", 0.5911, 0.1387, 0.7267], ["O", 0.2442, 0.179, 0.7761], ["Sr", 0.4852, 0.2794, 0.7539], ["O", 0.9059, 0.4581, 0.7487], ["O", 0.7174, 0.5399, 0.9206], ["O", 0.8399, 0.7153, 0.6527], ["O", 0.1612, 0.8429, 0.594], ["Sr", 0.309, 0.7017, 0.8096], ["O", 0.4459, 0.7082, 0.7252], ["Al", 0.5586, 0.6942, 0.7504], ["O", 0.0638, 0.4764, 0.7948], ["O", 0.5887, 0.4372, 0.6568], ["Al", 0.407, 0.232, 0.8546], ["O", 0.7438, 0.8382, 0.7488], ["Sr", 0.4515, 0.374, 0.9119], ["O", 0.8477, 0.88, 0.8981], ["O", 0.1368, 0.1236, 0.6425], ["O", 0.8409, 0.1855, 0.9646], ["O", 0.6689, 0.361, 0.9665], ["Sr", 0.9635, 0.6463, 0.7903], ["Sr", 0.7614, 0.5487, 0.6148], ["Sr", 0.7536, 0.9848, 0.9346], ["Sr", 0.7671, 0.6439, 0.8693], ["Sr", 0.8396, 0.2086, 0.7179], ["O", 0.6694, 0.1331, 0.8462], ["Sr", 0.1946, 0.8338, 0.8693], ["O", 0.3968, 0.0056, 0.6641], ["Sr", 0.7308, 0.9513, 0.7928], ["O", 0.6725, 0.8473, 0.5933], ["Sr", 0.9066, 0.6081, 0.7065], ["O", 0.2021, 0.7966, 0.7747], ["O", 0.3239, 0.6624, 0.966], ["O", 0.5098, 0.9945, 0.5926], ["Al", 0.6152, 0.185, 0.8155], ["Sr", 0.2743, 0.0191, 0.8029], ["O", 0.9876, 0.5103, 0.5962], ["O", 0.6522, 0.0844, 0.9052], ["Sr", 0.9379, 0.3146, 0.6295], ["Al", 0.6669, 0.6216, 0.6678], ["Sr", 0.4462, 0.9196, 0.7506], ["Al", 0.9051, 0.3506, 0.7766], ["Sr", 0.3022, 0.5197, 0.8693], ["O", 0.5207, 0.0365, 0.7942], ["O", 0.3129, 0.168, 0.5925], ["Al", 0.8103, 0.8432, 0.7151], ["O", 0.5282, 0.5188, 0.7561], ["O", 0.8294, 0.6727, 0.9694], ["Al", 0.4708, 0.6456, 0.9502], ["O", 0.5337, 0.6682, 0.6609], ["O", 0.0112, 0.0092, 0.9657], ["Sr", 0.1891, 0.0054, 0.6814], ["O", 0.5126, 0.5105, 0.9664], ["O", 0.3293, 0.5037, 0.822], ["O", 0.3607, 0.7691, 0.8572], ["O", 0.5104, 0.9946, 0.966], ["Sr", 0.3913, 0.0232, 0.9298], ["O", 0.7006, 0.6563, 0.7034], ["O", 0.3269, 0.1636, 0.9667], ["Sr", 0.8333, 0.3557, 0.9298], ["Sr", 0.9273, 0.4112, 0.8441], ["Sr", 0.5358, 0.8778, 0.6799], ["Al", 0.1514, 0.1449, 0.6076], ["Sr", 0.8684, 0.9474, 0.6458], ["O", 0.4648, 0.1653, 0.8833], ["Sr", 0.4719, 0.1488, 0.6231], ["O", 0.5059, 0.7499, 0.7802], ["O", 0.7957, 0.9732, 0.6952], ["O", 0.1928, 0.1391, 0.9184], ["Sr", 0.9709, 0.813, 0.9313], ["Sr", 0.1414, 0.2918, 0.808], ["O", 0.1739, 0.8307, 0.9675], ["Al", 0.1739, 0.6828, 0.9509], ["O", 0.8186, 0.149, 0.5918], ["O", 0.1278, 0.3801, 0.7103], ["O", 0.7052, 0.7815, 0.8332], ["O", 0.7705, 0.3294, 0.8006], ["Al", 0.6648, 0.9976, 0.6065], ["O", 0.8927, 0.3825, 0.6795], ["O", 0.1579, 0.3083, 0.5948], ["Sr", 0.3946, 0.4777, 0.7016], ["O", 0.5369, 0.5095, 0.5929], ["O", 0.6263, 0.7923, 0.9666], ["Sr", 0.2005, 0.7134, 0.6271]]}, "definitions": "The barrier for holes is the channel's valence edge less the insulator's, and that for electrons is the insulator's conduction edge less the channel's. By our own rule, the glass's valence edge passes over one filled level for every 20 anions, which in oxides usually puts it 0.2 to 0.7 eV under the highest, and with nitrogen can put it further. Its conduction edge passes over up to as many empty levels that are spread over fewer than ten atoms.", "run_times": ["r²SCAN and HSE06 on the channel's crystal (8 atoms): 8 s on 16 vCPUs (Intel Xeon).", "melt, quench and vibrations of the glass with PET-MAD, 6 runs (114 atoms): 2,126 to 2,203 s each on 4 vCPUs (AMD EPYC).", "r²SCAN relaxation of the glass in the DFT code, 6 runs (114 atoms): 162 to 556 s each on 16 vCPUs (AMD EPYC, Intel Xeon).", "levels of the glass in the DFT code, once with HSE06 and twice with dielectric-dependent PBE0, 6 runs (114 atoms): 250 to 429 s each on 16 vCPUs (AMD EPYC).", "melt and quench of the insulator on the channel with PET-MAD, 10 runs (281 atoms): 863 to 1,657 s each on 16 vCPUs (AMD EPYC, Intel Xeon).", "r²SCAN relaxation of the stack in the DFT code, 10 runs (377 atoms): 230 to 572 s each on 16 vCPUs (AMD EPYC, Intel Xeon)."]}